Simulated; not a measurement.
{"material": "amorphous SiO₂/largely crystalline HfO₂ with an oxide layer of 50% Be and 50% Ra", "family": "dipole layers between amorphous silica and largely crystalline hafnia", "design": {"dopant": "Ra", "codopant": "Be", "share": 50}, "added_cations_1e14_per_cm2": {"Be": 3.63, "Ra": 3.63}, "method": "Learned potentials made this structure. NEP89 quenched the two films, and PET-MAD relaxed them, and then, with every mass set to 25 u, melted the middle of the stack at 5000 K, held it at 3200 K for 4.5 ps, cooled it to 1400 K in 9 ps and then to 100 K, and relaxed it. r²SCAN at 500 eV (PAW, Γ point, dipole correction) then relaxed it for up to 12 steps, towards 0.12 eV/Å. Atoms tagged 0 stayed where the potentials put them, and those tagged 2 moved as one body. The undoped stacks' and crystalline oxides' values were calculated beforehand in the DFT code, with the same PAW files. A threshold shift is the vacuum step of a blank, which is the same stack with a layer of HfO₂, less this stack's.", "check_against_measurements": "This method missed its check: for six elements, differences between mean shifts were 0.32 V off, where 0.25 was allowed and predicting no change gives 0.44. That supports a large change's direction, and not its size. The other quantities are unchecked. No measured shift was compared for Be. No measured shift was compared for Ra.", "limits": "There is no silicon channel, gate metal or fixed charge, and the layer was put at the interface by hand. The potentials have no explicit long-range electrostatics. PET-MAD's energies favour large dipoles more than r²SCAN's do, so it probably exaggerates differences between layers. The slab's free faces can set its gap. The melt's height is fixed by an assumed volume for each oxide, which the added thickness mostly repeats.", "note": "This is one small glass. Its step scatters from glass to glass by 0.6 to 1.2 V, depending on the layer, so only the mean of many is a prediction. A state's shares are as the DFT code divides it among the atoms, and another division would give other shares.", "zero_of_the_shifts": "The blank only adds HfO₂ to HfO₂, which should shift nothing, yet its vacuum step lies 0.26 ± 0.05 V from that of the stack with no layer, for an unknown cause. So the zero of these shifts is unsure by about that much, and those from the blank were mostly more negative than the measured ones.", "threshold_shift_of_all_cells_V": {"mean": -0.628, "standard_error": 0.077, "cells": 128, "mean_from_the_stack_with_no_layer": -0.363}, "r2SCAN": {"vacuum_step_hafnia_less_silica_eV": -0.858, "slab_gap_eV": 4.166, "highest_filled_state_shares": {"O": 0.95, "Si": 0.04, "Hf": 0.0, "Ra": 0.0, "Be": 0.01}, "lowest_empty_state_shares": {"O": 0.39, "Si": 0.0, "Hf": 0.6, "Ra": 0.0, "Be": 0.0}, "threshold_shift_V": -0.769, "largest_force_left_eV_per_angstrom": 0.067, "dopants": {"Be": {"effective_coordination_number": 3.28, "oxygen_bond_angstrom": 1.593, "share_of_its_oxygens_on_Si": 0.62, "share_of_its_oxygens_on_Hf": 0.46}, "Ra": {"effective_coordination_number": 6.41, "oxygen_bond_angstrom": 2.857, "share_of_its_oxygens_on_Si": 0.35, "share_of_its_oxygens_on_Hf": 0.77}}, "Si_O_Si_bridges": 42, "oxygens_on_one_Si": 12, "O_O_bonds": 0}, "structure_from_the_learned_potentials": {"cell_angstrom": [10.5, 10.5, 29.0], "elements": "O O O Si O Si Si Si O O O O O O Si O Si Si O O O O O O Si O Si O O Si Si Si O Si O O O Si Si O O O O O O O O Si O O O Si O Si O O O O O O Si O Si O Si O Si O Si O Si O O O O O O O Hf O O O O O O Hf Hf Hf O Hf O Hf O O Hf O O O O O O O O O O Hf O O Hf O O O O Hf O Hf Hf O O O O Hf O Hf O O Hf O O O Hf Hf O O Hf Hf Hf Hf O Hf Hf O O Hf O O Ra Ra Be O Be O Be Ra Ra Be O O O O", "tags": "1010001111111110011110001100010101011111001110111010111000000010011100001121121121221222111112221212112112221122111122222121122111112122222122211111111111111111", "positions_angstrom": [[5.445, 7.547, 11.458], [4.009, 0.845, 5.911], [0.618, 3.108, 12.233], [4.506, 9.771, 6.026], [3.148, 3.468, 6.378], [2.521, 4.906, 6.974], [3.249, 4.993, 9.966], [9.247, 2.981, 9.407], [5.015, 8.96, 13.762], [9.686, 6.026, 9.859], [5.457, 1.965, 13.598], [8.472, 8.354, 10.116], [2.613, 6.144, 10.964], [9.532, 8.782, 12.641], [4.274, 1.849, 12.505], [4.399, 2.02, 8.271], [7.486, 9.611, 6.217], [4.58, 1.014, 9.607], [1.118, 0.224, 11.372], [3.21, 0.158, 9.918], [7.157, 9.392, 12.246], [7.993, 0.663, 6.076], [10.472, 0.589, 6.46], [8.596, 8.468, 5.803], [6.098, 8.284, 12.708], [0.53, 3.456, 15.079], [9.773, 7.464, 6.359], [3.448, 8.718, 5.314], [9.188, 4.302, 8.488], [2.649, 10.156, 11.347], [3.411, 1.947, 6.973], [8.714, 5.367, 10.963], [0.634, 7.739, 5.469], [0.026, 0.528, 10.22], [2.069, 1.305, 7.632], [2.879, 8.628, 11.704], [1.12, 7.097, 13.039], [8.584, 9.312, 11.421], [0.964, 3.991, 16.561], [8.694, 3.692, 10.776], [2.666, 6.396, 6.266], [0.243, 10.16, 8.856], [7.214, 5.826, 10.59], [2.458, 3.644, 10.257], [10.177, 4.922, 17.058], [9.349, 5.873, 6.286], [5.722, 10.298, 9.628], [2.514, 7.136, 12.229], [0.404, 8.014, 10.693], [8.902, 1.745, 8.354], [4.804, 1.947, 10.956], [9.834, 4.478, 7.0], [4.831, 5.178, 10.322], [4.752, 7.433, 14.443], [0.159, 2.194, 9.925], [1.863, 9.152, 7.155], [10.144, 7.732, 7.936], [6.03, 9.548, 5.444], [9.42, 3.087, 6.194], [0.948, 4.583, 7.148], [9.185, 1.55, 6.754], [3.348, 5.159, 8.332], [5.794, 6.461, 10.289], [7.209, 9.273, 7.78], [2.166, 7.961, 6.04], [9.072, 0.273, 10.894], [9.88, 7.592, 9.552], [3.338, 0.499, 12.554], [1.078, 0.036, 7.516], [4.611, 9.432, 7.623], [5.838, 8.989, 8.578], [5.655, 7.423, 8.966], [1.078, 2.646, 17.547], [3.078, 4.064, 19.59], [1.739, 4.3, 23.633], [6.303, 7.029, 13.851], [6.431, 5.462, 17.235], [4.178, 0.791, 23.683], [10.275, 0.341, 16.078], [1.337, 6.237, 18.309], [1.774, 2.553, 21.676], [8.683, 1.319, 16.603], [1.738, 0.8, 23.63], [6.99, 7.794, 23.634], [6.439, 9.27, 17.93], [5.615, 4.294, 22.16], [0.367, 4.297, 22.158], [8.284, 6.043, 23.258], [3.088, 1.466, 18.948], [4.735, 2.535, 19.559], [3.996, 9.879, 16.946], [4.623, 8.256, 18.028], [5.8, 7.708, 19.895], [4.18, 4.293, 23.684], [5.615, 0.792, 22.161], [9.428, 0.796, 23.686], [0.314, 7.662, 20.068], [1.776, 9.545, 21.676], [8.281, 7.187, 19.081], [9.431, 4.295, 23.683], [0.542, 0.962, 20.054], [0.352, 4.3, 20.02], [9.747, 2.548, 21.868], [8.321, 4.679, 19.206], [4.293, 6.155, 18.375], [8.282, 9.543, 23.259], [9.752, 9.548, 21.87], [4.498, 2.543, 21.87], [7.524, 8.983, 19.524], [9.848, 9.088, 15.298], [7.025, 6.046, 21.674], [9.75, 6.045, 21.864], [2.942, 8.291, 19.178], [1.212, 2.16, 13.75], [5.207, 4.319, 15.003], [2.684, 6.23, 19.627], [8.28, 2.545, 23.26], [4.5, 9.542, 21.868], [7.026, 9.539, 21.677], [6.99, 4.297, 23.63], [1.74, 7.794, 23.627], [4.588, 4.499, 16.833], [1.776, 6.042, 21.671], [9.924, 5.873, 19.024], [1.131, 10.088, 17.552], [4.5, 6.043, 21.867], [0.364, 0.798, 22.16], [5.471, 2.954, 17.814], [5.795, 0.942, 20.036], [5.7, 4.266, 20.111], [0.796, 9.527, 19.429], [1.57, 2.721, 19.556], [9.432, 7.793, 23.68], [9.286, 9.769, 19.063], [0.367, 7.794, 22.155], [5.618, 7.792, 22.16], [3.031, 6.042, 23.256], [3.03, 2.544, 23.259], [4.18, 7.792, 23.684], [6.648, 5.793, 19.184], [3.032, 9.541, 23.258], [7.024, 2.543, 21.677], [6.987, 0.794, 23.63], [2.867, 0.962, 16.936], [4.453, 7.367, 16.005], [3.231, 2.866, 13.316], [6.361, 0.461, 15.611], [7.924, 4.862, 14.82], [10.347, 7.376, 12.159], [10.124, 0.723, 13.976], [1.211, 3.128, 10.879], [9.183, 6.006, 12.37], [9.864, 9.685, 13.849], [1.469, 7.337, 15.731], [8.286, 2.123, 19.138], [4.444, 2.976, 14.534], [3.929, 2.281, 15.914], [1.677, 0.811, 15.362], [2.451, 4.671, 16.467], [3.55, 6.802, 13.538]]}, "structure_after_r2SCAN": {"cell_angstrom": [10.5, 10.5, 29.0], "elements": "O O O Si O Si Si Si O O O O O O Si O Si Si O O O O O O Si O Si O O Si Si Si O Si O O O Si Si O O O O O O O O Si O O O Si O Si O O O O O O Si O Si O Si O Si O Si O Si O O O O O O O Hf O O O O O O Hf Hf Hf O Hf O Hf O O Hf O O O O O O O O O O Hf O O Hf O O O O Hf O Hf Hf O O O O Hf O Hf O O Hf O O O Hf Hf O O Hf Hf Hf Hf O Hf Hf O O Hf O O Ra Ra Be O Be O Be Ra Ra Be O O O O", "tags": "1010001111111110011110001100010101011111001110111010111000000010011100001121121121221222111112221212112112221122111122222121122111112122222122211111111111111111", "positions_angstrom": [[5.55, 7.589, 11.421], [4.009, 0.845, 5.911], [0.808, 3.035, 12.218], [4.506, 9.771, 6.026], [3.148, 3.468, 6.378], [2.521, 4.906, 6.974], [3.333, 5.002, 9.968], [9.28, 2.98, 9.402], [5.166, 8.931, 13.762], [9.765, 6.018, 9.809], [5.703, 1.812, 13.493], [8.582, 8.372, 10.131], [2.744, 6.176, 10.954], [9.678, 8.776, 12.617], [4.478, 1.847, 12.465], [4.399, 2.02, 8.271], [7.486, 9.611, 6.217], [4.63, 1.009, 9.583], [1.177, 0.194, 11.319], [3.273, 0.148, 9.903], [7.282, 9.418, 12.238], [7.993, 0.663, 6.076], [10.472, 0.589, 6.46], [8.596, 8.468, 5.803], [6.235, 8.298, 12.676], [0.983, 3.428, 15.012], [9.773, 7.464, 6.359], [3.448, 8.718, 5.314], [9.188, 4.302, 8.488], [2.71, 10.17, 11.338], [3.411, 1.947, 6.973], [8.806, 5.383, 10.935], [0.634, 7.739, 5.469], [0.076, 0.552, 10.21], [2.069, 1.305, 7.632], [2.983, 8.666, 11.759], [1.254, 7.085, 13.036], [8.704, 9.33, 11.436], [1.498, 3.964, 16.462], [8.767, 3.699, 10.776], [2.666, 6.396, 6.266], [0.243, 10.16, 8.856], [7.306, 5.852, 10.568], [2.554, 3.647, 10.246], [10.777, 5.001, 16.929], [9.349, 5.873, 6.286], [5.764, 10.294, 9.61], [2.649, 7.142, 12.244], [0.533, 7.969, 10.66], [8.902, 1.745, 8.354], [4.925, 1.936, 10.897], [9.834, 4.478, 7.0], [4.926, 5.169, 10.28], [4.977, 7.366, 14.373], [0.214, 2.213, 9.884], [1.863, 9.152, 7.155], [10.144, 7.732, 7.936], [6.03, 9.548, 5.444], [9.42, 3.087, 6.194], [0.948, 4.583, 7.148], [9.185, 1.55, 6.754], [3.348, 5.159, 8.332], [5.871, 6.468, 10.284], [7.209, 9.273, 7.78], [2.166, 7.961, 6.04], [9.138, 0.308, 10.906], [9.96, 7.592, 9.555], [3.343, 0.622, 12.512], [1.078, 0.036, 7.516], [4.611, 9.432, 7.623], [5.838, 8.989, 8.578], [5.655, 7.423, 8.966], [1.583, 2.643, 17.476], [3.732, 3.964, 19.49], [2.39, 4.217, 23.499], [6.507, 7.011, 13.743], [6.997, 5.397, 17.044], [4.829, 0.708, 23.549], [10.744, 0.231, 16.007], [1.988, 6.096, 18.308], [2.425, 2.47, 21.543], [9.198, 1.222, 16.557], [2.389, 0.717, 23.496], [7.642, 7.711, 23.5], [6.988, 9.127, 17.716], [6.267, 4.211, 22.026], [1.018, 4.214, 22.024], [8.935, 5.96, 23.124], [3.71, 1.415, 18.779], [5.394, 2.446, 19.399], [4.536, 9.802, 16.793], [5.164, 8.174, 17.856], [6.414, 7.634, 19.782], [4.832, 4.21, 23.55], [6.266, 0.709, 22.027], [10.079, 0.713, 23.552], [0.86, 7.614, 19.941], [2.427, 9.462, 21.542], [8.87, 7.146, 18.873], [10.082, 4.212, 23.549], [1.174, 0.894, 19.929], [0.939, 4.188, 19.911], [10.398, 2.465, 21.734], [8.929, 4.641, 19.053], [4.956, 6.053, 18.277], [8.933, 9.46, 23.125], [10.403, 9.465, 21.736], [5.15, 2.46, 21.736], [8.062, 8.916, 19.327], [10.254, 8.985, 15.239], [7.677, 5.962, 21.54], [10.401, 5.962, 21.73], [3.564, 8.177, 19.065], [1.593, 2.108, 13.676], [5.684, 4.235, 14.856], [3.387, 6.12, 19.547], [8.932, 2.462, 23.127], [5.151, 9.459, 21.734], [7.678, 9.456, 21.543], [7.641, 4.214, 23.496], [2.391, 7.71, 23.493], [5.12, 4.408, 16.691], [2.428, 5.958, 21.537], [10.532, 5.811, 18.94], [1.684, 9.964, 17.422], [5.152, 5.96, 21.734], [1.016, 0.715, 22.026], [6.092, 2.869, 17.655], [6.447, 0.835, 19.889], [6.351, 4.18, 19.972], [1.322, 9.468, 19.306], [2.2, 2.66, 19.426], [10.083, 7.71, 23.546], [9.842, 9.729, 18.926], [1.018, 7.711, 22.021], [6.27, 7.709, 22.027], [3.682, 5.959, 23.122], [3.681, 2.461, 23.125], [4.831, 7.709, 23.55], [7.251, 5.72, 18.991], [3.683, 9.458, 23.124], [7.675, 2.46, 21.544], [7.638, 0.71, 23.496], [3.373, 0.864, 16.816], [4.766, 7.208, 15.938], [3.562, 2.942, 13.292], [6.817, 0.489, 15.593], [8.389, 4.95, 14.782], [10.492, 7.347, 12.137], [10.539, 0.624, 13.93], [1.308, 3.116, 10.847], [9.337, 6.03, 12.308], [10.192, 9.611, 13.816], [1.845, 7.228, 15.759], [9.003, 2.084, 19.089], [4.859, 2.916, 14.456], [4.417, 2.242, 15.86], [2.11, 0.837, 15.297], [2.992, 4.616, 16.347], [3.722, 6.779, 13.503]]}, "run_times": ["melt and quench of 2 cells with the learned potential PET-MAD, 64 runs (160 atoms): 2,158 to 6,108 s each on 4 vCPUs (AMD EPYC, Intel Xeon).", "r²SCAN relaxation, 128 runs (160 atoms): 242 to 1,417 s each on 16 vCPUs (AMD EPYC, Intel Xeon).", "HSE06 single point, 4 runs (160 atoms): 644 to 973 s each on 16 vCPUs (AMD EPYC, Intel Xeon)."]}